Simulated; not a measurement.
{"formula": "ZrB12", "space_group": "Fm-3m", "property": "shifts of the vibrations at Γ with pressure", "method": {"name": "harmonic modes at Γ, from force constants by perturbation theory in r²SCAN, in cells with 2% less and more volume, with the shape and atoms relaxed", "program": "The DFT code, with our own scripts for the modes and their slopes", "known_error": "In our only test on a metal, Sb, the slope was nearly twice the measured one, while in 14 insulators without moments, half of 62 measured slopes, all under 10 cm⁻¹ per GPa, were met within 0.4."}, "notes": ["A Grüneisen parameter is −d ln ν/d ln V, and a slope is that times the frequency over the bulk modulus, both at zero pressure and 0 K.", "In our tests, two codes' Grüneisen parameters differed by up to 0.15 for lines above 170 cm⁻¹, and mostly by up to 0.4 for those from 90 to 150, and none under 90 was compared.", "The k-points can move a metal's low modes far: in our tests a denser mesh raised one by half in one metal, and made a large imaginary one real in another."], "caution": "Some of these results are doubtful; see the notes after them.", "values": {"highest_mode_slope_cm-1_per_GPa": 5.5, "highest_mode_gruneisen_parameter": 1.21, "least_gruneisen_parameter_of_modes_from_50_cm-1": -0.43, "modes": [{"frequency_cm-1": 197, "symmetry": "T2u", "allowed_in": "neither Raman nor infrared", "gruneisen_parameter": -0.43, "slope_cm-1_per_GPa": -0.3, "kinetic_energy_and_motion": "B 100%"}, {"frequency_cm-1": 207, "symmetry": "T1u", "allowed_in": "infrared", "gruneisen_parameter": 2.36, "slope_cm-1_per_GPa": 2.0, "kinetic_energy_and_motion": "Zr 59%, B 41%"}, {"frequency_cm-1": 496, "symmetry": "T1g", "allowed_in": "neither Raman nor infrared", "gruneisen_parameter": 0.41, "slope_cm-1_per_GPa": 0.9, "kinetic_energy_and_motion": "B 100%"}, {"frequency_cm-1": 503, "symmetry": "Eu", "allowed_in": "neither Raman nor infrared", "gruneisen_parameter": 1.3, "slope_cm-1_per_GPa": 2.7, "kinetic_energy_and_motion": "B 100%"}, {"frequency_cm-1": 542, "symmetry": "A2g", "allowed_in": "neither Raman nor infrared", "gruneisen_parameter": -0.06, "slope_cm-1_per_GPa": -0.1, "kinetic_energy_and_motion": "B 100%"}, {"frequency_cm-1": 651, "symmetry": "Eg", "allowed_in": "Raman", "gruneisen_parameter": 1.04, "slope_cm-1_per_GPa": 2.8, "kinetic_energy_and_motion": "B 100%"}, {"frequency_cm-1": 682, "symmetry": "T2u", "allowed_in": "neither Raman nor infrared", "gruneisen_parameter": 0.88, "slope_cm-1_per_GPa": 2.5, "kinetic_energy_and_motion": "B 100%"}, {"frequency_cm-1": 703, "symmetry": "T1g", "allowed_in": "neither Raman nor infrared", "gruneisen_parameter": 1.2, "slope_cm-1_per_GPa": 3.5, "kinetic_energy_and_motion": "B 100%"}, {"frequency_cm-1": 738, "symmetry": "T1u", "allowed_in": "infrared", "gruneisen_parameter": 1.3, "slope_cm-1_per_GPa": 4.0, "kinetic_energy_and_motion": "B 100%; stretches B–B"}, {"frequency_cm-1": 810, "symmetry": "T2g", "allowed_in": "Raman", "gruneisen_parameter": 1.2, "slope_cm-1_per_GPa": 4.1, "kinetic_energy_and_motion": "B 100%; stretches B–B"}, {"frequency_cm-1": 864, "symmetry": "T1u", "allowed_in": "infrared", "gruneisen_parameter": 1.32, "slope_cm-1_per_GPa": 4.8, "kinetic_energy_and_motion": "B 100%; stretches B–B"}, {"frequency_cm-1": 992, "symmetry": "A2u", "allowed_in": "neither Raman nor infrared", "gruneisen_parameter": 1.28, "slope_cm-1_per_GPa": 5.3, "kinetic_energy_and_motion": "B 100%; stretches B–B"}, {"frequency_cm-1": 1024, "symmetry": "Eg", "allowed_in": "Raman", "gruneisen_parameter": 1.23, "slope_cm-1_per_GPa": 5.3, "kinetic_energy_and_motion": "B 100%; stretches B–B"}, {"frequency_cm-1": 1090, "symmetry": "A1g", "allowed_in": "Raman", "gruneisen_parameter": 1.42, "slope_cm-1_per_GPa": 6.5, "kinetic_energy_and_motion": "B 100%; stretches B–B"}, {"frequency_cm-1": 1098, "symmetry": "T2g", "allowed_in": "Raman", "gruneisen_parameter": 1.21, "slope_cm-1_per_GPa": 5.5, "kinetic_energy_and_motion": "B 100%; stretches B–B"}], "bulk_modulus_GPa": 239}, "measured": ["Measured: bulk modulus 234 GPa (from elastic constants measured at low temperature)."], "structure": {"cell": {"a": 7.393}, "sites": [["Zr", "4a", 0, 0, 0], ["B", "48i", 0.5, 0.1696, 0.1696]], "relaxed_in": "r²SCAN", "starting_structure": "a measured one from the Crystallography Open Database"}, "ground_state": {"method": "r²SCAN", "program": "dft", "energy_above_hull_meV_per_atom": 17, "magnetic_order": "none"}, "notes_on_the_results": {"notes": ["If it's really a metal, free electrons largely hide the infrared lines.", "A separate calculation of its harmonic spectrum, by frozen waves, found no imaginary mode at its own wavevectors."]}, "run_times": {"this_property": ["r²SCAN relaxation in a fixed cell, 3 runs (13 atoms, 1,024 k-points): from 5 s (1 step) to 7 s (3 steps) on 16 vCPUs, summing to 18 s.", "r²SCAN DFPT Γ-point phonons with their ground state, 3 runs (13 atoms, 1,024 k-points): 2.0 to 2.5 min each on 16 vCPUs (AMD EPYC), summing to 6.8 min.", "Together these used 1.9 vCPU-hours."]}}